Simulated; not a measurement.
{"formula": "Pd12Ag3Sb", "space_group": "P4/mmm", "property": "plasma frequency and Fermi velocity", "method": {"name": "r²SCAN", "program": "The DFT code and BoltzTraP2 26.3.1", "known_error": "In our tests on 28 metals, its plasma frequencies missed the measured ones by 13% in the median and were mostly too high, most of all in the magnets Fe and FeSn, at 1.7 and 2.6 times the measured."}, "notes": ["The sums over the Fermi surface are at 300 K, without spin–orbit coupling. The plasma frequency is Drude's, unscreened. All electrons are taken to have one mean free path λ, which isn't calculated. Correlations that make electrons heavier are left out.", "These are the figures of the magnetic order that is given, and can change much with that order."], "caution": "Some of these results are doubtful; see the notes after them.", "values": {"plasma_frequency_eV": 4.14, "rms_fermi_velocity_1e5_m_per_s": 3.29, "resistivity_times_mean_free_path_1e-16_ohm_m2": 12.0, "lowest_plasma_frequency_eV": 3.87, "highest_plasma_frequency_eV": 4.27, "resistivity_times_mean_free_path_along_best_axis_1e-16_ohm_m2": 11.4, "resistivity_times_mean_free_path_along_worst_axis_1e-16_ohm_m2": 13.4, "spin_polarisation_of_current_percent": 1}, "structure": {"cell": {"a": 4, "c": 15.633}, "sites": [["Pd", "1a", 0, 0, 0], ["Pd", "1b", 0, 0, 0.5], ["Pd", "2g", 0, 0, 0.2484], ["Pd", "4i", 0, 0.5, 0.124], ["Pd", "4i", 0, 0.5, 0.3752], ["Ag", "1c", 0.5, 0.5, 0], ["Ag", "2h", 0.5, 0.5, 0.2486], ["Sb", "1d", 0.5, 0.5, 0.5]], "relaxed_in": "r²SCAN", "starting_structure": "a calculated one from the Alexandria database"}, "ground_state": {"method": "r²SCAN", "program": "dft", "energy_above_hull_meV_per_atom": 27, "magnetic_order": "ferromagnetic", "kind_of_order_is_decided_in_this_method": false}, "notes_on_the_results": {"notes": ["The plasma frequency is 4.27 eV in the ab plane and 3.87 along c, with a root mean square of 4.14.", "The resistivity times λ is 11.4 × 10⁻¹⁶ Ω m² in the ab plane and 13.4 along c, with a harmonic mean of 12.0.", "The mean plasma frequency is 2.94 eV for the majority spin and 2.92 eV for the minority spin, which add in squares. In these sums the two spins have 0.40 and 0.54 states per eV and atom, with root-mean-square velocities of 3.58 and 3.07 × 10⁵ m/s. With one relaxation time, the current's spin polarisation is 1%, in favour of the majority spin.", "A check of the slopes at some points suggests that the interpolation makes the plasma frequency about 4% too low.", "The remaining notes are on the crystal's structure and ground state.", "The magnetic order is undecided, since the lowest states are too close to rank with confidence. DFT often gives a metal weak moments that the real one lacks, so this one's may not be real."]}, "run_times": {"this_property": ["r²SCAN single point with band energies, 71 runs (16 atoms, 864 k-points, spin-polarised): from 51 s (bands at 261 k-points) to 5.0 min (bands at 280 k-points) on 16 vCPUs, summing to 2.6 h.", "BoltzTraP2, band interpolation and Boltzmann transport, 5 runs (16 atoms): from 4 s (22 bands, 44 irreducible k-points) to 18 s (23 bands, 1,356 irreducible k-points) on 4 vCPUs (AMD EPYC), summing to 56 s.", "BoltzTraP2, band interpolation and Boltzmann transport, 2 runs (16 atoms, 23 bands): 67 s (3,655 irreducible k-points) and 8.8 min (9,801 irreducible k-points) on 32 vCPUs (AMD EPYC).", "Together these used 48 vCPU-hours."]}}